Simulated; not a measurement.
{"formula": "NaBr·H2O", "space_group": "Pmma", "property": "effective masses", "method": {"name": "r²SCAN+rVV10 without spin–orbit coupling or phonons, as the bare bands' conductivity masses, averaged over each edge's carriers at 300 K", "program": "The DFT code and BoltzTraP2 26.3.1", "known_error": "In our tests against HSE06 with spin–orbit coupling, r²SCAN's mean masses were 8% off for the electrons of 12 semiconductors and 13% off for the holes of nine, which were mostly too light."}, "notes": ["The layers lie in the ab plane.", "A carrier's mass is the harmonic mean over directions.", "The distance to the next band is the least at one k-point, among the states within 0.1 eV of the edge.", "Coordinates of k are in the reciprocal axes of the conventional cell.", "The remaining notes are on the crystal's structure and ground state.", "The gap in r²SCAN+rVV10 is typically 20 to 30% too narrow, by our tests."], "values": {"electron_mass_mₑ": 0.4, "electron_masses_by_direction_mₑ": {"along c": 0.36, "along a": 0.41, "along b": 0.42}, "electron_mass_within_layers_mₑ": 0.42, "electron_density_of_states_mass_mₑ": 0.39, "effective_density_of_conduction_states_at_300_K_per_cm3": 6.2e+18, "conduction_bottom_at": "Γ", "distance_to_the_next_conduction_band_eV": 1.37, "hole_mass_mₑ": 2.9, "hole_masses_by_direction_mₑ": {"along a": 1.6, "along c": 2.7, "along b": 15}, "hole_mass_within_layers_mₑ": 2.9, "hole_density_of_states_mass_mₑ": 4.1, "effective_density_of_valence_states_at_300_K_per_cm3": 2.1e+20, "valence_top_at": "zone-boundary point k = (0, 0.5, 0)", "distance_to_the_next_valence_band_eV": 0.0}, "structure": {"cell": {"a": 6.748, "b": 4.202, "c": 5.442}, "sites": [["Na", "2a", 0, 0, 0], ["O", "2e", 0.25, 0, 0.2983], ["H", "4k", 0.25, 0.1807, 0.4108], ["Br", "2f", 0.25, 0.5, 0.7689]], "relaxed_in": "r²SCAN+rVV10", "starting_structure": "a calculated one, made by putting other elements into a structure from the Materials Project or the Crystallography Open Database and relaxing it with the learned potential PET-OMat"}, "ground_state": {"method": "r²SCAN+rVV10", "program": "dft", "energy_above_hull_meV_per_atom": 6, "magnetic_order": "none"}, "run_times": {"this_property": ["r²SCAN+rVV10 single point with band energies, 2 runs (10 atoms, 72 k-points): 10 s (bands at 59 k-points) and 17 s (bands at 69 k-points) on 4 vCPUs (Intel Xeon).", "r²SCAN+rVV10 single point with band energies, 4 runs (10 atoms, 72 k-points): from 4 s (bands at 247 k-points) to 7 s (bands at 320 k-points) on 16 vCPUs (AMD EPYC), summing to 23 s.", "BoltzTraP2, band interpolation and Boltzmann transport (10 atoms, 5 bands, 626 irreducible k-points): 31 s on 4 vCPUs (AMD EPYC).", "Together these used 10 vCPU-minutes."]}}